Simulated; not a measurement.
{"formula": "CsNi2F6", "space_group": "Fd-3m", "property": "orbital make-up of the electronic states", "method": {"name": "r²SCAN+U (U = 2.4 eV on Ni), with Löwdin's projections of the states", "program": "our DFT code", "known_error": "In our tests on eleven compounds of Cr to Ni, VASP's U, which acts on other orbitals than our DFT code's, gave the d states 1 to 9 points more of the valence edge, in one made the lowest empty state another band's, and moved the d states' centre up by up to 0.4 eV and the anion's p down by up to 0.6 in the five where those were compared, while another choice of orbitals often changes a share by 10 to 60% of itself."}, "notes": ["Our DFT code projects the states on free atoms' orbitals, made orthogonal by Löwdin's method, and our own script averages over energy, so counts and shares are approximate.", "A shell's centre is the mean energy of the middle 80% of its filled states, over all its element's atoms, and its marks are the means around their 10% and 90% points. Its count includes its share of the bonds, so a formally empty shell has one too.", "What a shell has below the lowest energy that is counted, as in the 2s bands of N, O and F, is left out, so its count can be short.", "Energies are from the Fermi level, and states are counted down to −12 eV, or −17 for Cs 5p. A shell may have gaps between its marks, so its centre is a mean and needn't be a level. Weight in a distant band can pull a mark far out, and the centre too.", "The U lowers the filled states of the shell that it acts on and raises the empty ones, so these figures depend on its size.", "Densities of states are of both spins, and are converged to about 5%, except beside narrow peaks and in dips. Those at the Fermi level are averaged over about 0.1 eV, so beside a steep edge they take in its tail.", "The empty d shell of Cs isn't projected on, though those of Ca, Sr and Ba are. So the other atoms' figures take in part of that weight, and can read up to about a fifth higher than they would beside one of those three.", "The rest of the states lies in shells that aren't named, such as most elements' outer s, or in no orbital, as between the atoms. Most metals' empty p shells aren't projected on, so their neighbours' counts and shares take in part of that weight.", "These states are calculated without spin–orbit coupling, which would split Cs 5p.", "The remaining notes are on the crystal's structure and ground state.", "r²SCAN+U can choose the wrong magnetic order, or give one to a crystal that really has none."], "caution": "The crystal's structure or ground state is in some doubt; see the notes after the results.", "values": {"filled_shells": {"Cs 5p": {"electrons_per_atom": 6.0, "centre_eV": -5.77, "lower_mark_eV": -6.1, "upper_mark_eV": -4.5}, "Ni 3d": {"electrons_per_atom": 8.0, "centre_eV": -2.65, "lower_mark_eV": -5.4, "upper_mark_eV": -0.9}, "F 2p": {"electrons_per_atom": 5.7, "centre_eV": -3.3, "lower_mark_eV": -5.5, "upper_mark_eV": -1.3}}, "states_at_the_fermi_level_per_eV_per_atom": 0.16, "mean_states_per_eV_per_atom_in_ranges_from_the_fermi_level": {"−1.5 to 0 eV": 0.76, "−0.3 to 0 eV": 0.18, "0 to 0.3 eV": 0.19, "0 to 1.5 eV": 0.074}, "shares_at_the_fermi_level_percent": {"F 2p": 55, "Ni 3d": 44, "the rest": 2}, "states_at_the_fermi_level_per_eV_per_atom_of_its_element": {"Ni 3d": 0.31, "F 2p": 0.13}}, "structure": {"origin_choice": 2, "cell": {"a": 10.156}, "sites": [["Cs", "8a", 0.125, 0.125, 0.125], ["Ni", "16d", 0.5, 0.5, 0.5], ["F", "48f", 0.4319, 0.125, 0.125]], "relaxed_in": "r²SCAN+U (U = 2.4 eV on Ni)", "starting_structure": "a calculated one from the Materials Project"}, "ground_state": {"method": "r²SCAN+U", "program": "our DFT code", "energy_above_hull_meV_per_atom": 0, "magnetic_order": "ferromagnetic"}, "notes_on_the_results": {"notes": ["Within 1.5 eV of the Fermi level the density of states, per eV and atom and averaged over about 0.1 eV, is highest (1.82) at −1.35 eV. It stays above half of that from −1.53 to −0.78 eV, which reaches beyond those 1.5 eV. Within 1.5 eV of the Fermi level it is lowest (0.000) at the upper end of that range.", "The remaining notes are on the crystal's structure and ground state.", "The crystal's relaxation began in space group Imma with 18 atoms in the primitive cell, and ended within 0.03 Å of the higher symmetry of space group Fd-3m.", "The electrons with a U may settle in several states, and this is the lowest that a search found in this cell.", "The crystal comes out as a metal with its U, which suits insulators: a U favours moments, and an order of charges or orbitals that would open a gap can be missed."]}, "run_times": {"this_property": ["Our DFT code, r²SCAN+U single point with density of states (18 atoms, 7×7×7 k-mesh, 13×13×13 k-mesh for the density of states, spin-polarised): 2.2 min on 16 vCPUs (AMD EPYC)."]}}